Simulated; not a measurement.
{"formula": "YZn2", "space_group": "Fd-3m", "property": "plasma frequency and Fermi velocity", "method": {"name": "r²SCAN", "program": "The DFT code and BoltzTraP2 26.3.1", "known_error": "In our tests on 28 metals, its plasma frequencies missed the measured ones by 13% in the median and were mostly too high, most of all in the magnets Fe and FeSn, at 1.7 and 2.6 times the measured."}, "notes": ["BoltzTraP2 interpolated the bands from 413 irreducible k-points. The sums over the Fermi surface are at 300 K, without spin–orbit coupling. The plasma frequency is Drude's, unscreened. All electrons are taken to have one mean free path λ, which isn't calculated. Correlations that make electrons heavier are left out."], "values": {"plasma_frequency_eV": 4.16, "rms_fermi_velocity_1e5_m_per_s": 4.96, "resistivity_times_mean_free_path_1e-16_ohm_m2": 14.8}, "structure": {"origin_choice": 2, "cell": {"a": 7.671}, "sites": [["Y", "8a", 0.125, 0.125, 0.125], ["Zn", "16d", 0.5, 0.5, 0.5]], "relaxed_in": "r²SCAN", "starting_structure": "a calculated one from the Materials Project"}, "ground_state": {"method": "r²SCAN", "program": "dft", "energy_above_hull_meV_per_atom": 72, "magnetic_order": "none"}, "notes_on_the_results": {"notes": ["On their own k-mesh, these sums have 0.51 states per eV and atom at the Fermi level.", "The remaining notes are on the crystal's structure and ground state.", "The crystal lies 72 meV per atom above another structure of this formula, one built by analogy with a form of TbZn₂, in space group Imma."]}, "run_times": {"this_property": ["r²SCAN single point with band energies, 6 runs (6 atoms, 432 k-points): from 9 s (bands at 35 k-points) to 47 s (bands at 320 k-points) on 4 vCPUs (Intel Xeon), summing to 2.4 min.", "r²SCAN single point with band energies (6 atoms, 432 k-points, bands at 413 k-points): 7 s on 16 vCPUs (Intel Xeon).", "BoltzTraP2, band interpolation and Boltzmann transport, 4 runs (6 atoms, 5 bands): from 9 s (72 irreducible k-points) to 12 s (413 irreducible k-points) on 4 vCPUs (AMD EPYC), summing to 40 s.", "Together these used 14 vCPU-minutes."]}}